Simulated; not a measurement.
{"material": "amorphous SiO₂/largely crystalline HfO₂ with an oxide layer of 50% Ac and 50% Ce, at 3.6×10¹⁴ cations/cm²", "family": "thinner and thicker dipole layers between amorphous silica and largely crystalline hafnia", "design": {"dopant": "Ce", "codopant": "Ac", "share": 50, "cations": 4}, "added_cations_1e14_per_cm2": {"Ac": 1.81, "Ce": 1.81}, "method": "Learned potentials made this structure. NEP89 quenched the two films, and PET-MAD relaxed them, and then, with every mass set to 25 u, melted the middle of the stack at 5000 K, held it at 3200 K for 4.5 ps, cooled it to 1400 K in 9 ps and then to 100 K, and relaxed it. r²SCAN at 500 eV (PAW, Γ point, dipole correction) then relaxed it for up to 12 steps, towards 0.12 eV/Å. Atoms tagged 0 stayed where the potentials put them, and those tagged 2 moved as one body. The undoped stacks' and crystalline oxides' values were calculated beforehand in the DFT code, with the same PAW files. A threshold shift is the vacuum step of a blank, which is the same stack with a layer of HfO₂, less this stack's. The blank's layer has as many cations as this one. What HSE06 adds to the blank is taken from a blank with eight. No cell was tested for whether bonds still join the silica to the hafnia.", "check_against_measurements": "At this dose the method failed its check. With La, Al and Y, mean shifts from the blank were 0.165 V off, where predicting no shift gives 0.166, though the three came out in the measured order. From the stack with no layer, which wasn't the check's zero, they were 0.05 V off. The measured values were interpolated or scaled from other doses, and the other elements and quantities are unchecked at this one. No measured shift was compared for Ac. No measured shift was compared for Ce.", "limits": "There is no silicon channel, gate metal or fixed charge, and the layer was put at the interface by hand. The potentials have no explicit long-range electrostatics. PET-MAD's energies favour large dipoles more than r²SCAN's do, so it probably exaggerates differences between layers. The slab's free faces can set its gap. The melt's height is fixed by an assumed volume for each oxide, which the added thickness mostly repeats.", "note": "This is one small glass. Its step scatters from glass to glass by 0.6 to 1.2 V, depending on the layer, so only the mean of many is a prediction. A state's shares are as the DFT code divides it among the atoms, and another division would give other shares.", "zero_of_the_shifts": "The blank only adds HfO₂ to HfO₂, which should shift nothing, yet its vacuum step lies 0.21 ± 0.05 V from that of the stack with no layer, for an unknown cause. So the zero of these shifts is unsure by about that much, and those from the blank were mostly more negative than the measured ones.", "threshold_shift_of_all_cells_V": {"mean": -0.385, "standard_error": 0.079, "cells": 124, "mean_from_the_stack_with_no_layer": -0.179}, "r2SCAN": {"vacuum_step_hafnia_less_silica_eV": -2.289, "slab_gap_eV": 1.672, "highest_filled_state_shares": {"O": 0.96, "Si": 0.04, "Hf": 0.0, "Ac": 0.0, "Ce": 0.0}, "lowest_empty_state_shares": {"O": 0.04, "Si": 0.0, "Hf": 0.0, "Ac": 0.0, "Ce": 0.96}, "threshold_shift_V": 0.557, "largest_force_left_eV_per_angstrom": 0.096, "dopants": {"Ac": {"effective_coordination_number": 5.9, "oxygen_bond_angstrom": 2.558, "share_of_its_oxygens_on_Si": 0.17, "share_of_its_oxygens_on_Hf": 0.92}, "Ce": {"effective_coordination_number": 5.02, "oxygen_bond_angstrom": 2.218, "share_of_its_oxygens_on_Si": 0.27, "share_of_its_oxygens_on_Hf": 0.82}}, "Si_O_Si_bridges": 42, "oxygens_on_one_Si": 12, "O_O_bonds": 0}, "structure_from_the_learned_potentials": {"cell_angstrom": [10.5, 10.5, 28.0], "elements": "O O O O Si O O Si Si Si O O Si O O O O Si Si O O O O O Si Si O Si O O O O O Si Si Si O Si Si Si Si O O O O O O Si O O O O O O O O O O Si Si Si O O Si O O Si O O O Si O O O O O Hf O O Hf O O O O Hf O O O O O O O Hf O Hf O Hf O O Hf O O Hf Hf Hf Hf O Hf Hf O O Hf O O Hf O O O O O O Hf Hf O Hf O O O O O Hf Hf Hf O O Hf O Hf O O Hf O O O Ac O O Ac O O O O O Ce Ce", "tags": "10110100000110001001000101100101011111111000110110010101111011101001000121111222212212211111221112221112111221121212212121112112121222221221122211111111111", "positions_angstrom": [[4.599, 4.643, 15.127], [8.428, 9.501, 7.391], [1.355, 2.421, 9.477], [0.526, 4.677, 12.959], [6.46, 1.243, 5.914], [9.504, 6.798, 12.538], [7.334, 5.438, 5.631], [0.918, 10.482, 6.428], [5.293, 10.36, 8.159], [8.407, 6.592, 6.09], [3.147, 2.494, 5.997], [8.646, 4.67, 11.561], [6.109, 8.978, 10.562], [2.041, 4.934, 5.968], [6.105, 4.55, 7.881], [6.341, 0.931, 7.507], [5.339, 10.216, 9.773], [0.314, 2.493, 8.241], [7.405, 8.448, 8.086], [1.354, 10.309, 10.073], [0.814, 1.424, 7.151], [8.409, 8.034, 5.259], [5.873, 8.886, 7.698], [3.571, 6.578, 12.266], [0.693, 5.272, 6.835], [5.993, 0.791, 16.091], [5.204, 1.312, 11.93], [3.574, 0.929, 6.042], [9.287, 2.164, 8.634], [5.283, 2.709, 9.624], [3.861, 0.274, 7.518], [1.26, 8.01, 12.647], [2.281, 0.068, 5.53], [0.275, 9.515, 9.145], [10.299, 7.948, 13.359], [10.064, 5.4, 11.909], [4.697, 5.173, 10.157], [0.97, 6.773, 9.57], [9.008, 1.272, 9.985], [7.284, 4.663, 12.424], [2.644, 7.918, 11.816], [7.872, 6.982, 7.582], [10.147, 10.115, 5.48], [5.003, 0.852, 5.244], [6.528, 9.338, 12.066], [10.416, 7.997, 9.533], [0.218, 3.897, 7.5], [6.106, 2.175, 10.932], [3.406, 9.289, 12.22], [9.927, 5.966, 6.064], [1.153, 6.205, 8.063], [5.132, 7.689, 10.555], [7.592, 0.254, 5.254], [5.81, 2.189, 16.964], [3.555, 4.084, 8.008], [7.495, 1.437, 10.5], [6.169, 5.932, 12.29], [6.457, 3.434, 11.862], [1.208, 1.327, 10.696], [6.264, 4.364, 6.249], [4.888, 6.292, 11.304], [9.393, 10.29, 9.485], [0.359, 5.609, 10.505], [4.898, 4.13, 8.921], [10.131, 1.579, 11.144], [6.743, 2.852, 5.8], [3.355, 4.049, 6.382], [2.33, 1.486, 11.792], [0.94, 9.397, 7.632], [4.732, 4.597, 5.694], [8.635, 9.6, 5.781], [7.409, 8.524, 9.698], [4.468, 9.483, 20.94], [3.135, 5.846, 17.005], [5.37, 7.731, 14.63], [5.985, 10.082, 17.248], [9.849, 4.157, 17.317], [7.237, 0.737, 22.7], [1.939, 9.482, 20.734], [0.697, 2.484, 22.322], [7.237, 7.74, 22.712], [0.081, 0.453, 15.272], [7.236, 4.232, 22.706], [4.794, 4.238, 22.749], [1.992, 2.564, 18.691], [4.793, 7.732, 22.751], [4.472, 2.486, 20.935], [8.975, 9.341, 17.222], [8.053, 0.745, 18.993], [8.416, 4.192, 19.108], [3.211, 4.256, 19.058], [8.513, 2.612, 17.079], [5.942, 2.484, 22.329], [9.715, 9.483, 20.943], [9.27, 0.76, 16.613], [0.525, 5.696, 16.674], [7.172, 2.625, 18.597], [4.795, 0.736, 22.751], [7.188, 5.992, 20.751], [5.94, 9.483, 22.332], [2.774, 1.835, 14.295], [2.983, 7.748, 19.018], [3.722, 0.64, 12.935], [0.692, 5.984, 22.325], [1.765, 1.32, 15.839], [1.796, 6.044, 18.486], [0.552, 1.212, 17.894], [3.354, 7.734, 21.22], [5.936, 5.985, 22.332], [5.891, 4.21, 18.669], [8.431, 7.616, 19.123], [8.601, 7.736, 21.233], [5.989, 7.798, 18.588], [7.186, 9.485, 20.747], [7.074, 6.012, 18.595], [4.471, 5.986, 20.932], [10.049, 4.238, 22.753], [2.291, 7.467, 10.266], [1.99, 7.737, 22.698], [7.536, 0.628, 15.494], [9.717, 5.988, 20.939], [6.197, 5.948, 14.904], [7.365, 9.283, 18.624], [3.014, 2.735, 16.95], [3.357, 4.235, 21.217], [0.546, 3.109, 15.986], [8.525, 5.742, 17.137], [1.944, 2.486, 20.734], [2.952, 0.787, 19.15], [1.99, 4.231, 22.691], [4.468, 4.238, 17.163], [3.359, 0.734, 21.217], [8.605, 4.236, 21.232], [10.05, 0.736, 22.752], [9.719, 2.488, 20.939], [0.695, 9.482, 22.324], [0.555, 7.7, 18.096], [8.607, 0.735, 21.229], [1.99, 0.732, 22.688], [5.878, 5.912, 16.883], [9.618, 7.364, 16.536], [1.941, 5.99, 20.738], [10.048, 7.732, 22.756], [7.192, 2.49, 20.745], [1.957, 4.726, 14.701], [0.177, 7.497, 14.879], [0.666, 4.186, 18.792], [4.351, 8.198, 16.822], [7.516, 4.72, 14.011], [7.862, 7.474, 15.318], [9.264, 9.186, 13.411], [5.07, 0.303, 14.847], [2.495, 10.01, 16.663], [1.506, 9.611, 18.535], [7.209, 9.144, 14.034]]}, "structure_after_r2SCAN": {"cell_angstrom": [10.5, 10.5, 28.0], "elements": "O O O O Si O O Si Si Si O O Si O O O O Si Si O O O O O Si Si O Si O O O O O Si Si Si O Si Si Si Si O O O O O O Si O O O O O O O O O O Si Si Si O O Si O O Si O O O Si O O O O O Hf O O Hf O O O O Hf O O O O O O O Hf O Hf O Hf O O Hf O O Hf Hf Hf Hf O Hf Hf O O Hf O O Hf O O O O O O Hf Hf O Hf O O O O O Hf Hf Hf O O Hf O Hf O O Hf O O O Ac O O Ac O O O O O Ce Ce", "tags": "10110100000110001001000101100101011111111000110110010101111011101001000121111222212212211111221112221112111221121212212121112112121222221221122211111111111", "positions_angstrom": [[4.63, 4.378, 15.016], [8.428, 9.501, 7.391], [1.355, 2.424, 9.475], [0.472, 4.504, 12.878], [6.46, 1.243, 5.914], [9.529, 6.691, 12.548], [7.334, 5.438, 5.631], [0.918, 10.482, 6.428], [5.293, 10.36, 8.159], [8.407, 6.592, 6.09], [3.147, 2.494, 5.997], [8.634, 4.648, 11.436], [6.101, 8.961, 10.539], [2.041, 4.934, 5.968], [6.105, 4.55, 7.881], [6.341, 0.931, 7.507], [5.322, 10.2, 9.772], [0.314, 2.493, 8.241], [7.405, 8.448, 8.086], [1.357, 10.3, 10.068], [0.814, 1.424, 7.151], [8.409, 8.034, 5.259], [5.873, 8.886, 7.698], [3.572, 6.543, 12.243], [0.693, 5.272, 6.835], [5.926, 0.6, 15.982], [5.21, 1.287, 11.902], [3.574, 0.929, 6.042], [9.287, 2.164, 8.634], [5.264, 2.682, 9.583], [3.861, 0.274, 7.518], [1.251, 7.985, 12.598], [2.281, 0.068, 5.53], [0.279, 9.506, 9.142], [10.301, 7.884, 13.32], [10.067, 5.317, 11.854], [4.7, 5.142, 10.172], [0.977, 6.766, 9.561], [9.012, 1.26, 9.974], [7.309, 4.6, 12.341], [2.641, 7.873, 11.784], [7.872, 6.982, 7.582], [10.147, 10.115, 5.48], [5.003, 0.852, 5.244], [6.476, 9.326, 12.052], [10.426, 7.991, 9.548], [0.218, 3.897, 7.5], [6.096, 2.139, 10.877], [3.412, 9.235, 12.193], [9.927, 5.966, 6.064], [1.153, 6.205, 8.063], [5.158, 7.65, 10.539], [7.592, 0.254, 5.254], [5.744, 1.98, 16.871], [3.555, 4.084, 8.008], [7.49, 1.403, 10.467], [6.177, 5.877, 12.298], [6.439, 3.411, 11.785], [1.211, 1.319, 10.677], [6.264, 4.364, 6.249], [4.897, 6.268, 11.302], [9.4, 10.28, 9.477], [0.399, 5.59, 10.492], [4.898, 4.13, 8.921], [10.136, 1.561, 11.137], [6.743, 2.852, 5.8], [3.355, 4.049, 6.382], [2.361, 1.471, 11.748], [0.94, 9.397, 7.632], [4.732, 4.597, 5.694], [8.635, 9.6, 5.781], [7.418, 8.531, 9.698], [4.38, 9.266, 20.817], [3.063, 5.596, 16.861], [5.381, 7.538, 14.526], [5.933, 9.866, 17.105], [9.77, 3.961, 17.203], [7.148, 0.52, 22.577], [1.851, 9.264, 20.611], [0.608, 2.266, 22.2], [7.148, 7.522, 22.589], [0.005, 0.26, 15.168], [7.148, 4.015, 22.583], [4.705, 4.02, 22.626], [1.912, 2.357, 18.557], [4.705, 7.514, 22.628], [4.384, 2.268, 20.812], [8.899, 9.133, 17.088], [7.99, 0.534, 18.877], [8.354, 3.978, 18.994], [3.137, 4.038, 18.944], [8.445, 2.408, 16.971], [5.853, 2.267, 22.206], [9.627, 9.266, 20.82], [9.205, 0.564, 16.512], [0.442, 5.481, 16.528], [7.106, 2.421, 18.482], [4.706, 0.519, 22.628], [7.1, 5.775, 20.628], [5.852, 9.266, 22.209], [2.677, 1.698, 14.242], [2.897, 7.526, 18.892], [3.732, 0.573, 12.872], [0.603, 5.767, 22.202], [1.705, 1.058, 15.761], [1.735, 5.81, 18.343], [0.488, 0.938, 17.813], [3.265, 7.517, 21.097], [5.848, 5.768, 22.209], [5.833, 4.007, 18.554], [8.363, 7.407, 19.0], [8.512, 7.518, 21.11], [5.925, 7.599, 18.47], [7.098, 9.268, 20.624], [6.993, 5.812, 18.468], [4.382, 5.769, 20.809], [9.961, 4.02, 22.63], [2.314, 7.447, 10.231], [1.902, 7.52, 22.575], [7.465, 0.445, 15.382], [9.628, 5.77, 20.816], [6.194, 5.746, 14.8], [7.298, 9.074, 18.496], [2.964, 2.501, 16.843], [3.268, 4.018, 21.094], [0.499, 2.841, 15.974], [8.432, 5.53, 17.017], [1.855, 2.269, 20.611], [2.873, 0.578, 19.034], [1.902, 4.014, 22.568], [4.433, 4.014, 17.034], [3.27, 0.517, 21.094], [8.516, 4.019, 21.109], [9.962, 0.518, 22.629], [9.631, 2.27, 20.816], [0.607, 9.264, 22.201], [0.475, 7.466, 18.013], [8.519, 0.518, 21.106], [1.902, 0.515, 22.565], [5.796, 5.727, 16.774], [9.568, 7.151, 16.436], [1.852, 5.773, 20.615], [9.959, 7.515, 22.633], [7.104, 2.273, 20.622], [1.966, 4.342, 14.571], [0.175, 7.512, 14.859], [0.592, 3.98, 18.676], [4.278, 7.97, 16.673], [7.568, 4.576, 13.925], [7.86, 7.251, 15.183], [9.221, 9.09, 13.307], [4.962, 0.172, 14.755], [2.403, 9.753, 16.557], [1.435, 9.376, 18.436], [7.2, 8.96, 13.971]]}, "run_times": ["melt and quench of 2 cells with the learned potential PET-MAD, 64 runs (155 atoms): 1,849 to 4,348 s each on 4 vCPUs (AMD EPYC, Intel Xeon).", "r²SCAN relaxation, 128 runs (155 atoms): 403 to 8,822 s each on 16 vCPUs (AMD EPYC, Intel Xeon).", "HSE06 single point, 4 runs (155 atoms): 722 to 1,228 s each on 16 vCPUs (AMD EPYC, Intel Xeon)."]}